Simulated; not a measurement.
{"defect": "W in place of Ga", "passivant": "H", "place": "4.0 Å into the amorphous InGa₃Zn₂O₈ from interface 1, amorphous InGa₃Zn₂O₈ under amorphous HfO₂", "stack": "amorphous HfO₂ on amorphous InGa₃Zn₂O₈", "series": ["H beside an impurity on one Ga site of amorphous InGa₃Zn₂O₈ (at Ga12) in a stack of amorphous HfO₂ on amorphous InGa₃Zn₂O₈, by the impurity", "H beside W on the Ga site of amorphous InGa₃Zn₂O₈ in a stack of amorphous HfO₂ on amorphous InGa₃Zn₂O₈, by its depth at interface 1, amorphous InGa₃Zn₂O₈ under amorphous HfO₂"], "model": "The clean cell has 260 atoms and is 11.0 × 11.0 Å in the plane. It repeats 14 Å of amorphous InGa₃Zn₂O₈ and 12 Å of amorphous HfO₂, with no vacuum. The periodic stack has 14 Å of amorphous InGa₃Zn₂O₈ and 12 Å of amorphous HfO₂, with two abrupt interfaces and no hydrogen. Both glasses were melted and quenched together, with walls to keep their cations from mixing, on the learned potential NEP89, and then annealed on the learned potential PET-MAD, while a restraint kept the layers from polarising along the normal. This one was chosen from 8 that r²SCAN relaxed, by their energies, gaps, built-in fields and odd coordinations. It was quenched as InGaZnO₄, and Ga then replaced half of the In, evenly in depth and on the sites with fewer neighbours. r²SCAN aged it by keeping whichever of 601 local disturbances lowered it, and relaxed its atoms and its period at a fixed area. The glass rearranged on that replacement, with atoms moving by up to 2.3 Å, so a site may have other neighbours than in the InGaZnO₄ stack. It is one model of many possible local structures.", "method": "Plane-wave PAW DFT in our DFT code, with waves that fade out about a cutoff of 510 eV and end at 561, the one k-point (¼, ¼, ¼) and 0.01 eV of Gaussian smearing. The meta-GGA r²SCAN and the screened hybrid HSE06 each relaxed all the atoms, at a fixed lattice. The learned potential PET-MAD, which knows no charge, relaxed 50 starts of the bare defect and 76 with the passivant, and proposed their forms. Rough neutral single points, and then the relaxed states' orbitals, suggested which charges could be stable with the Fermi level between about 0.0 and 3.1 eV on HSE06's scale below. No charge past ±4 was tried, nor past ±2 in a cell that differs from the clean one only by an O atom or an added H. r²SCAN relaxed the likeliest forms, and any that were built by rule, with the charge +4, +3, +2, +1 or 0 when bare and +4, +3, +2 or 0 with the passivant. In each charge that the bare defect or the passivated one held, it also relaxed any new form among the lowest two that another learned potential found from those forms and 32 or more distortions. For the bare and the passivated defect that search had two rounds, whose starts and forms are counted together, repeats included. The second had more and other distortions, and handed up to twice as many forms to r²SCAN. In the end each charge's Gaussian was moved across the layers from the defect's centre, by its fitted dipole over that charge and by 4 Å at most. The dipole was fitted again there, and that correction is the one used unless it gave a lower energy. The forms were then ranked again. HSE06 relaxed the lowest of them, and further starts. Each charge's lowest state was then solved again with a free spin and a search for lower electronic states. A charge counts only if it stays at the defect, and its periodic images are removed by this study's own solution of Komsa and Pasquarello's model for layered dielectrics. The single points are only of the charges that HSE06 holds. So small a cell can't show a shallow level. A layer's band edges are calculated apart, in the same functional on a k-mesh, and lined up by the potential at its inner atoms. They are the bulk material's, and lack a thin layer's confinement, though a monolayer's are those of the lone sheet. A crystal's have r²SCAN's shift from spin–orbit coupling, which nothing else has, and a glass's lie in the tails of its bands. No energy has vibrations or temperature.", "known_errors": "Against 10 measured activation energies of H₂'s reaction with dangling bonds and of the H's loss, with zero-point terms, HSE06 was 0.35 eV off on average (16% of their size). That missed our marks, but beat predicting no change between like cases. The others' mean misses were: HISS 0.36 eV (17%), r²SCAN 0.39 eV (18%). At the Si and Ge of a channel, its barriers counted from H₂ in the gas were on average 0.33 eV too low (21%), and its energies to free an H atom 0.48 eV too high (18%). Some of the measured barriers count from H₂ dissolved in the oxide, which could move that first error by 0.1 eV (6%) either way. Those are all in Si, SiGe, SiC or SiO₂, and no other material's, passivant's or step's energy was checked. r²SCAN's anharmonic X–H stretches were on average 2.6% from 12 measured ones, some of them on free surfaces. That failed our check, as it did no better between like cases than predicting no change. Against 10 measured levels of dangling bonds at Si and SiC under SiO₂, HSE06 was 0.58 eV off on average (28% of the gap). That failed our check, as it did no better between like cases than predicting no change. On Si its +1/0 levels were on average 0.31 eV too low (28%), and its 0/−1 levels 0.13 eV too high (12%). On SiC those of a C adatom over a second-layer C, which may not be the measured centre, were 2.01 eV too high (62%). Against 46 measured levels of main-group defects in bulk crystals, placed in the middle of such stacks' channels, HSE06 gave a value for 43, and was 0.13 eV off on average (7% of the gap). That missed our marks, but beat predicting no change between like cases. Against 24 measured levels of transition metals placed likewise, HSE06 was 0.18 eV off on average (13% of the gap). That passed our check. Against 9 measured levels in insulators, which are less surely assigned, HSE06 gave a value for 7, and was 0.54 eV off on average (8% of the insulator's calculated gap), mostly too low. That missed our marks, but beat predicting no change between like cases. Against 36 measured valence offsets at insulators, HSE06 was 0.73 eV off on average (36% of their size), mostly too low. That missed our marks, but beat predicting no change between like cases. HSE06's isotropic hyperfine couplings were a median of 22% from 9 measured ones. That missed our marks, but beat predicting no change between like cases. A 4×4 k-mesh moved r²SCAN's formation energies of seven defects by up to 0.03 eV (about 1%) in a stack on Si that is 12 Å wide, and a Si vacancy's by 0.18 eV (about 5%) in one of 11 Å. The search for forms had one round unless the method says two, and it can miss a lower one, above all in a glass. After one round, a harder search put some charge over 0.1 eV lower in r²SCAN in 18 of 70 random defects, by 0.55 eV on average (19% of those formation energies) and up to 1.3. After two, a third round did so in 8 of 50 others, by 0.47 eV on average (23% of those formation energies) and up to 1.0. A state with fewer than two unpaired electrons had our DFT code's light search for lower electronic states, and its standard one lowered none of 180 such states. In 139 defects, VASP's r²SCAN levels on the same structures differed by 0.02 eV on average (0.8% of the first layer's HSE06 gap). In 73 cases drawn at random, a wider search from another seed found a passivated form over 0.1 eV lower in r²SCAN for 21, by up to 3.44 eV (74% of its binding energy). In 69 cases, VASP's r²SCAN binding energy on the same structures differed by 0.03 eV on average (0.5%).", "notes": ["The lone interstitial: In HSE06's charge +1 it brings the new bonds Ga3–O78, Zn51–O95 and O101–H261.", "In HSE06 the valence band of amorphous HfO₂ reaches into the gap of amorphous InGa₃Zn₂O₈, to 0.44 eV, so a level or a Fermi level under that lies in that band.", "At a level outside the gap of amorphous InGa₃Zn₂O₈, one of the two charges would in time give its carrier to those bands. It stays at the defect here, since this thin cell's gap is wider or its own atoms hold it.", "Bare: In HSE06 these atoms have left their sites in the clean stack, by up to 1.9 Å: in charge +3 and +2, W261, Zn42 and Zn51. The energies and levels of such a charge include that rearrangement.", "Bare: In charge +3 the atoms ended in different forms in HSE06 and r²SCAN, so part of their difference is one of structure.", "Bare: In HSE06's charge +3 and +2 the stack has rebonded well beyond the defect, and an atom over 5 Å away has moved by over 1 Å. Its energy and levels include that rearrangement.", "Bare: A level within about 1 eV of an edge of amorphous InGa₃Zn₂O₈ may be that of a carrier which the glass traps by itself, beside the defect.", "With the passivant: In HSE06 these atoms have left their sites in the clean stack, by up to 1.8 Å: in charge +4 and +3, Zn42, O113 and O212. The energies and levels of such a charge include that rearrangement.", "With the passivant: A level within about 1 eV of an edge of amorphous InGa₃Zn₂O₈ may be that of a carrier which the glass traps by itself, beside the defect.", "The interstitial H that some binding energies count from isn't at the named place in every charge. In HSE06 its charge +1 lies 6.8 Å into the amorphous InGa₃Zn₂O₈."], "conventions": "Edges, levels and orbitals count from each functional's own valence edge of amorphous InGa₃Zn₂O₈, where that layer comes nearest to the bare defect, though a lone interstitial inside that layer counts from the edge at its own place. A built-in field makes that edge vary with depth, which moves any energy that changes the charge. A binding energy is what it takes to remove the passivant, and a reaction energy is negative where passivation gives energy off. An energy at an edge or at mid-gap has the Fermi level there in amorphous InGa₃Zn₂O₈, and each defect in its lowest held charge. Atoms keep their numbers in the clean stack, added ones follow those, and z runs across the layers. Each near atom is at its periodic image nearest the defect, so a bond may cross the cell's edge. An IAO charge is an atom's charge in our DFT code's intrinsic atomic orbitals.", "band_edges_eV": {"HSE06": {"amorphous InGa₃Zn₂O₈": {"valence": 0.0, "conduction": 2.86}, "amorphous HfO₂": {"valence": 0.44, "conduction": 6.0}}, "HISS": {"amorphous InGa₃Zn₂O₈": {"valence": 0.0, "conduction": 3.81}, "amorphous HfO₂": {"valence": 0.47, "conduction": 6.83}}, "TASK": {"amorphous InGa₃Zn₂O₈": {"valence": 0.0, "conduction": 2.71}, "amorphous HfO₂": {"valence": 0.3, "conduction": 5.62}}, "r²SCAN": {"amorphous InGa₃Zn₂O₈": {"valence": 0.0, "conduction": 1.71}, "amorphous HfO₂": {"valence": 0.33, "conduction": 4.77}}}, "binding_energy_eV": {"against a free H atom": {"with both in charge +3": {"HSE06": 2.24, "HISS": 2.27, "r²SCAN": 2.37}, "at the valence edge": {"HSE06": 5.29, "HISS": 5.71, "r²SCAN": 4.65}, "at mid-gap": {"HSE06": 3.86, "HISS": 3.81, "r²SCAN": 3.79}, "at the conduction edge": {"HSE06": 2.43, "r²SCAN": 2.94}}}, "effect on the gap of amorphous InGa₃Zn₂O₈": {"bare, it has the charge +3 across the gap, as a fixed charge or an ionised donor; with the passivant, it has the charge +4 across the gap, as a fixed charge or an ionised donor": ["HSE06", "r²SCAN"], "bare, it has a deep level in the gap; with the passivant, it has a deep level in the gap": ["HISS", "TASK"]}, "lowest_held_charges_as_the_Fermi_level_rises_through_that_gap": {"bare": {"HSE06": ["+3"], "HISS": ["+3", "+2"], "TASK": ["+3", "+2"], "r²SCAN": ["+3"]}, "passivated": {"HSE06": ["+4"], "HISS": ["+4", "+3"], "TASK": ["+4", "+3"], "r²SCAN": ["+4"]}}, "charge_transition_levels_eV": {"bare": {"+3/+2": {"HSE06": 2.98, "HISS": 3.31, "TASK": 2.41, "r²SCAN": 2.25}}, "passivated": {"+4/+3": {"HSE06": 3.05, "HISS": 3.44, "TASK": 2.27, "r²SCAN": 2.28}}}, "agreement_of_the_functionals": {"spread_of_the_binding_energy_at_mid-gap": "0.07 eV, or 2% of HSE06's binding energy", "all_give_the_reaction_with_the_elements_one_sign": true}, "bare_at_mid-gap_in_HSE06": [{"charge": "+3", "net_spin_moment_mu_B": 0, "atoms": [{"atom": "W261", "bonds_angstrom": {"O196": 1.739, "O212": 1.818, "O112": 1.884, "O235": 2.03, "O249": 2.072, "O90": 2.097}, "iao_charge": 2.03}, {"atom": "Ga3", "bonds_angstrom": {"O101": 1.823, "O80": 1.842, "O95": 1.865, "O105": 1.973}, "bond_angles_degrees": [82.3, 103.4, 106.0, 107.2, 118.0, 138.2], "iao_charge": 1.06, "iao_charge_in_the_clean_stack": 1.04}, {"atom": "O249", "bonds_angstrom": {"Ga5": 1.906, "Ga2": 1.994, "W261": 2.072}, "bond_angles_degrees": [89.5, 119.5, 125.9], "iao_charge": -0.81, "iao_charge_in_the_clean_stack": -0.88}, {"atom": "Ga8", "bonds_angstrom": {"O211": 1.835, "O119": 1.851, "O253": 1.889, "O112": 1.925}, "bond_angles_degrees": [93.6, 104.9, 110.2, 110.9, 118.4, 119.4], "iao_charge": 1.1, "iao_charge_in_the_clean_stack": 1.08}, {"atom": "O235", "bonds_angstrom": {"Ga4": 1.87, "Zn42": 1.96, "W261": 2.03}, "bond_angles_degrees": [111.6, 118.9, 127.8], "iao_charge": -0.94, "iao_charge_in_the_clean_stack": -0.94}, {"atom": "Ga21", "bonds_angstrom": {"O85": 1.785, "O227": 1.834, "O197": 1.855, "O251": 1.944}, "bond_angles_degrees": [85.3, 96.1, 106.8, 108.5, 118.7, 129.7], "iao_charge": 1.05, "iao_charge_in_the_clean_stack": 1.03}, {"atom": "O213", "bonds_angstrom": {"Ga33": 1.839, "Zn60": 2.045, "Hf161": 2.05}, "bond_angles_degrees": [94.9, 103.2, 137.2], "iao_charge": -0.91, "iao_charge_in_the_clean_stack": -0.8}, {"atom": "In23", "bonds_angstrom": {"O114": 1.966, "O259": 2.072, "O91": 2.091, "O113": 2.255, "O90": 2.27}, "iao_charge": 1.13, "iao_charge_in_the_clean_stack": 1.18}], "new_bonds_angstrom": {"In25–O118": 2.48, "Zn42–O69": 1.96, "Zn42–O253": 2.19, "Zn51–O113": 2.01, "Zn51–O227": 1.96, "Zn60–O213": 2.05, "O64–Hf173": 2.18, "O90–W261": 2.1, "O112–W261": 1.88, "Hf178–O242": 2.13, "O196–W261": 1.74, "O212–W261": 1.82, "O235–W261": 2.03, "O249–W261": 2.07}, "broken_bonds_angstrom": {"Ga3–O249": 3.0, "Ga8–O235": 3.04, "Ga21–O213": 3.51, "In23–O196": 3.04, "In26–O211": 3.04, "In39–O181": 2.77, "Zn42–O112": 3.08, "Zn42–O249": 3.48, "Zn43–O69": 3.32, "Zn51–O196": 3.31, "Zn51–O209": 4.11, "Zn57–O193": 2.73, "Zn60–O109": 3.1, "O89–Hf173": 3.1, "O114–Hf161": 3.77, "Hf172–O242": 3.39}, "largest_move_of_a_host_atom_angstrom": {"within 5 Å": 1.8, "beyond": 1.13}, "localised_orbitals": [{"eV": 3.92, "spin": "both", "filling": 0.0, "share_on_the_near_atoms": 0.85, "largest_shares": {"W261": 0.5, "O212": 0.11}}, {"eV": 4.24, "spin": "both", "filling": 0.0, "share_on_the_near_atoms": 0.75, "largest_shares": {"W261": 0.42, "O196": 0.12, "O112": 0.07}}, {"eV": 4.53, "spin": "both", "filling": 0.0, "share_on_the_near_atoms": 0.62, "largest_shares": {"W261": 0.33, "O196": 0.09, "O212": 0.06}}], "included_correction_for_periodic_images_eV": 0.28}], "passivated_in_HSE06": [{"charge": "+4", "net_spin_moment_mu_B": 0, "atoms": [{"atom": "W261", "bonds_angstrom": {"O227": 1.836, "O196": 1.839, "O237": 1.887, "O212": 1.955, "O113": 1.957, "O112": 1.966}, "iao_charge": 2.06}, {"atom": "H262", "bonds_angstrom": {"O212": 0.987}, "iao_charge": 0.39}, {"atom": "Ga2", "bonds_angstrom": {"O249": 1.832, "O90": 1.872, "O195": 1.904, "O78": 1.918, "O212": 2.067}, "iao_charge": 1.08, "iao_charge_in_the_clean_stack": 1.06}, {"atom": "O91", "bonds_angstrom": {"Hf144": 1.934, "Hf147": 2.111, "In23": 2.481}, "bond_angles_degrees": [97.3, 99.5, 161.6], "iao_charge": -0.75, "iao_charge_in_the_clean_stack": -0.76}, {"atom": "In23", "bonds_angstrom": {"O259": 2.043, "O113": 2.061, "O90": 2.116, "O79": 2.245, "O114": 2.293, "O91": 2.481}, "iao_charge": 1.2, "iao_charge_in_the_clean_stack": 1.18}, {"atom": "O196", "bonds_angstrom": {"W261": 1.839, "In34": 2.129, "Zn51": 2.142}, "bond_angles_degrees": [91.8, 117.9, 145.8], "iao_charge": -0.8, "iao_charge_in_the_clean_stack": -0.9}, {"atom": "O212", "bonds_angstrom": {"H262": 0.987, "W261": 1.955, "Ga2": 2.067}, "bond_angles_degrees": [113.1, 115.3, 130.1], "iao_charge": -0.71, "iao_charge_in_the_clean_stack": -0.77}, {"atom": "In26", "bonds_angstrom": {"O191": 2.07, "O95": 2.089, "O105": 2.091, "O251": 2.153, "O227": 2.166}, "iao_charge": 1.22, "iao_charge_in_the_clean_stack": 1.19}], "new_bonds_angstrom": {"In23–O79": 2.25, "Zn42–O69": 1.96, "Zn42–O253": 2.3, "Zn57–O117": 2.26, "Zn58–O63": 2.11, "O64–Hf173": 2.32, "O73–Hf164": 2.72, "O112–W261": 1.97, "O113–W261": 1.96, "O136–Hf147": 2.39, "Hf171–O255": 2.42, "O196–W261": 1.84, "O212–W261": 1.95, "O212–H262": 0.99, "O227–W261": 1.84, "O237–W261": 1.89}, "broken_bonds_angstrom": {"Ga2–O91": 3.29, "In23–O196": 3.07, "In23–O212": 3.18, "In26–O211": 2.84, "In39–O181": 2.74, "Zn42–O112": 3.66, "Zn42–O249": 3.63, "Zn43–O69": 3.21, "Zn57–O237": 3.16, "Zn58–O79": 2.8, "O113–Hf178": 3.85, "Hf144–O212": 3.57, "Hf171–O182": 3.08, "Hf179–O193": 3.23}, "largest_move_of_a_host_atom_angstrom": {"within 5 Å": 1.8, "beyond": 0.85}, "localised_orbitals": [{"eV": 3.9, "spin": "both", "filling": 0.0, "share_on_the_near_atoms": 0.73, "largest_shares": {"W261": 0.43, "O237": 0.08, "O196": 0.07}}, {"eV": 4.1, "spin": "both", "filling": 0.0, "share_on_the_near_atoms": 0.76, "largest_shares": {"W261": 0.45, "O237": 0.08, "O196": 0.08}}, {"eV": 4.37, "spin": "both", "filling": 0.0, "share_on_the_near_atoms": 0.49, "largest_shares": {"W261": 0.26, "O227": 0.06}}], "included_correction_for_periodic_images_eV": 0.49, "near_atoms_angstrom": {"O212": [0.82, -0.37, -0.16], "W261": [-0.83, 0.31, 0.65], "H262": [0.83, -0.28, -1.14], "O112": [-0.56, 1.52, -0.87], "O196": [-1.81, -1.09, -0.02], "O113": [-0.47, -1.08, 1.98], "O237": [0.04, 1.27, 2.03], "O235": [0.18, -0.36, -2.76], "O227": [-2.4, 1.23, 0.88], "Ga2": [2.63, -0.84, 0.71], "O218": [1.96, 2.29, 0.0], "Ga8": [-1.28, 1.12, -2.63], "O90": [1.94, -2.57, 0.55], "O195": [2.44, 0.35, 2.18], "In23": [0.09, -3.0, 1.47], "O249": [3.36, -0.12, -0.82], "Hf144": [0.95, -0.43, 3.41], "In34": [-2.82, -1.89, -1.71], "Ga4": [0.08, -2.09, -3.39], "Zn51": [-3.12, -2.13, 1.33], "Zn42": [1.44, 0.64, -3.8], "Zn48": [2.49, -3.1, -1.29], "O91": [-2.29, 3.42], "In26": [-4.3, 1.08, -0.14], "O79": [-0.49, -4.42, -0.17], "O95": [-4.47, -0.9, -0.78], "O114": [-2.01, -3.54, 2.21], "O78": [4.15, -1.69, 1.52], "O251": [-4.03, 3.2, 0.14], "O259": [0.57, -4.63, 2.6], "O105": [5.24, 1.26, -1.63], "O191": [-5.4, 1.03, 1.61], "Hf147": [2.14, -4.18, 4.07]}}, {"charge": "+3", "net_spin_moment_mu_B": 1, "atoms": [{"atom": "W261", "bonds_angstrom": {"O227": 1.781, "O113": 1.935, "O196": 1.98, "O212": 2.0, "O237": 2.009, "O112": 2.102}, "iao_charge": 1.83}, {"atom": "H262", "bonds_angstrom": {"O212": 0.976}, "iao_charge": 0.4}, {"atom": "Ga2", "bonds_angstrom": {"O249": 1.858, "O78": 1.882, "O90": 1.926, "O212": 1.981, "O195": 2.011}, "iao_charge": 1.08, "iao_charge_in_the_clean_stack": 1.06}, {"atom": "O91", "bonds_angstrom": {"Hf144": 1.966, "Hf147": 1.995, "In23": 2.498}, "bond_angles_degrees": [97.9, 100.5, 148.2], "iao_charge": -0.74, "iao_charge_in_the_clean_stack": -0.76}, {"atom": "Ga21", "bonds_angstrom": {"O85": 1.82, "O213": 1.883, "O251": 1.905, "O197": 1.913}, "bond_angles_degrees": [85.6, 89.1, 98.3, 100.9, 116.6, 153.5], "iao_charge": 1.03, "iao_charge_in_the_clean_stack": 1.03}, {"atom": "O227", "bonds_angstrom": {"W261": 1.781, "In26": 2.111}, "bond_angles_degrees": [140.7], "iao_charge": -0.65, "iao_charge_in_the_clean_stack": -0.8}, {"atom": "In23", "bonds_angstrom": {"O113": 2.105, "O259": 2.117, "O90": 2.146, "O114": 2.286, "O79": 2.352, "O196": 2.431, "O91": 2.498}, "iao_charge": 1.16, "iao_charge_in_the_clean_stack": 1.18}, {"atom": "O212", "bonds_angstrom": {"H262": 0.976, "Ga2": 1.981, "W261": 2.0}, "bond_angles_degrees": [109.8, 110.8, 139.4], "iao_charge": -0.72, "iao_charge_in_the_clean_stack": -0.77}], "new_bonds_angstrom": {"In23–O79": 2.35, "Zn42–O69": 1.97, "Zn57–O117": 2.14, "O64–Hf173": 2.58, "O112–W261": 2.1, "O113–W261": 1.94, "Hf178–O242": 2.51, "Hf178–O252": 2.71, "O196–W261": 1.98, "O212–W261": 2.0, "O212–H262": 0.98, "O227–W261": 1.78, "O237–W261": 2.01}, "broken_bonds_angstrom": {"Ga2–O91": 2.78, "Ga21–O227": 2.34, "In23–O212": 2.91, "In26–O211": 2.84, "In39–O181": 2.75, "Zn42–O112": 3.66, "Zn42–O249": 3.66, "Zn43–O69": 3.24, "Zn57–O237": 3.19, "O113–Hf178": 3.56, "Hf144–O212": 3.28, "Hf179–O193": 3.02}, "largest_move_of_a_host_atom_angstrom": {"within 5 Å": 1.72, "beyond": 0.4}, "hirshfeld_spins": {"W261": 0.77}, "hyperfine_couplings_MHz": [{"atom": "W261", "isotope": "W-183", "isotropic": -139.5, "principal_values": [-208.3, -114.5, -95.6]}, {"atom": "O237", "isotope": "O-17", "isotropic": -5.8, "principal_values": [-20.2, 1.2, 1.7]}, {"atom": "O196", "isotope": "O-17", "isotropic": -0.3, "principal_values": [-16.3, 6.9, 8.6]}, {"atom": "H262", "isotope": "H-1", "isotropic": 3.6, "principal_values": [-0.9, -0.2, 11.9]}], "localised_orbitals": [{"eV": 2.0, "spin": "up", "filling": 1.0, "share_on_the_near_atoms": 0.91, "largest_shares": {"W261": 0.58}}, {"eV": 4.58, "spin": "up", "filling": 0.0, "share_on_the_near_atoms": 0.62, "largest_shares": {"W261": 0.36, "O227": 0.09, "O237": 0.06}}, {"eV": 4.9, "spin": "down", "filling": 0.0, "share_on_the_near_atoms": 0.69, "largest_shares": {"W261": 0.42}}, {"eV": 4.97, "spin": "down", "filling": 0.0, "share_on_the_near_atoms": 0.36, "largest_shares": {"W261": 0.21, "Zn60": 0.04}}], "included_correction_for_periodic_images_eV": 0.27}], "hydrogen's_vibrations_in_r²SCAN": {"charge": "+4", "stretches_with_only_that_bond's_atoms_moving_per_cm": [{"bond": "O212–H262", "length_angstrom": 0.988, "with_H": {"harmonic": 3271, "anharmonic_fundamental": 2950}, "with_D": {"harmonic": 2382, "anharmonic_fundamental": 2213}}], "harmonic_modes_of_its_H_with_all_other_atoms_held_per_cm": [707, 1100, 3182], "their_zero_point_energy_eV": {"H": 0.309, "D": 0.219}}, "higher_forms_with_the_passivant": {"charge +4": {"r²SCAN": [{"eV_higher": 0.16, "net_spin_moment_mu_B": 0, "new_bonds_angstrom": {"In23–O79": 2.47, "Ga33–O197": 2.21, "Zn42–O69": 1.94, "Zn57–O117": 2.21, "O64–Hf173": 2.39, "O73–Hf164": 2.63, "O112–W261": 2.1, "O113–W261": 1.9, "O136–Hf147": 2.47, "Hf171–O255": 2.61, "O196–W261": 1.8, "O212–W261": 1.83, "O218–H262": 1.01, "O227–W261": 1.88, "O237–W261": 2.07}, "broken_bonds_angstrom": {"Ga2–O91": 3.12, "Ga20–O218": 2.33, "In23–O196": 3.13, "In23–O212": 3.18, "In39–O181": 2.72, "Zn42–O112": 3.75, "Zn42–O249": 3.26, "Zn43–O69": 3.17, "Zn51–O196": 2.69, "Zn57–O237": 3.1, "O113–Hf178": 3.67, "Hf144–O212": 3.16, "Hf179–O193": 3.12}}, {"eV_higher": 0.29, "net_spin_moment_mu_B": 0, "new_bonds_angstrom": {"In23–O79": 2.38, "Zn42–O69": 1.92, "Zn57–O117": 2.21, "Zn58–O63": 2.16, "O64–Hf173": 2.34, "O73–Hf164": 2.68, "O112–W261": 2.39, "O112–H262": 0.98, "O113–W261": 1.85, "O136–Hf147": 2.36, "O196–W261": 1.85, "O212–W261": 1.79, "O227–W261": 1.87, "O237–W261": 2.0}, "broken_bonds_angstrom": {"Ga2–O91": 3.1, "In23–O196": 2.98, "In23–O212": 3.09, "In39–O181": 2.71, "Zn42–O112": 3.59, "Zn42–O249": 3.24, "Zn43–O69": 3.13, "Zn57–O237": 3.0, "Zn58–O79": 2.57, "O64–Hf180": 2.83, "O113–Hf178": 3.47, "Hf144–O212": 3.22, "Hf179–O193": 2.97}}, {"eV_higher": 0.37, "net_spin_moment_mu_B": 0, "new_bonds_angstrom": {"In23–O79": 2.44, "Zn42–O69": 1.92, "Zn57–O117": 2.1, "O64–Hf173": 2.56, "O73–Hf164": 2.65, "O112–W261": 2.37, "O112–H262": 0.98, "O113–W261": 1.83, "Hf178–O242": 2.47, "Hf178–O252": 2.72, "O196–W261": 1.86, "O212–W261": 1.8, "O227–W261": 1.84, "O237–W261": 2.03}, "broken_bonds_angstrom": {"Ga2–O91": 2.81, "In23–O196": 2.69, "In23–O212": 2.85, "In39–O181": 2.7, "Zn42–O112": 3.59, "Zn42–O249": 3.27, "Zn43–O69": 3.15, "Zn57–O237": 3.03, "O113–Hf178": 3.37, "Hf144–O212": 3.04, "Hf179–O193": 2.91}}, {"eV_higher": 0.68, "net_spin_moment_mu_B": 0, "new_bonds_angstrom": {"Ga8–O227": 2.28, "In23–O242": 2.38, "In25–O118": 2.46, "In34–O227": 2.42, "Zn42–O69": 1.98, "Zn42–O253": 2.15, "Zn51–O95": 2.16, "Zn60–O213": 2.13, "O64–Hf173": 2.22, "O90–W261": 2.35, "O90–H262": 0.97, "O112–W261": 2.04, "O137–Hf174": 2.26, "Hf178–O242": 2.17, "O196–W261": 1.82, "O212–W261": 1.77, "O227–W261": 1.91, "O235–W261": 1.93}, "broken_bonds_angstrom": {"Ga8–O235": 2.83, "Ga21–O227": 3.71, "In23–O90": 3.47, "In23–O212": 3.31, "In26–O211": 2.9, "In28–O90": 3.23, "In34–O196": 2.76, "In39–O181": 2.78, "Zn42–O112": 2.67, "Zn42–O249": 3.64, "Zn43–O69": 3.47, "Zn51–O196": 2.9, "Zn60–O109": 2.72, "O89–Hf173": 3.21, "O137–Hf170": 2.84, "Hf172–O242": 3.58}}, {"eV_higher": 0.86, "net_spin_moment_mu_B": 0, "new_bonds_angstrom": {"Ga8–O227": 2.0, "In34–O227": 2.38, "Zn42–O69": 1.92, "Zn42–O253": 2.11, "Zn51–O95": 2.23, "Zn56–O93": 2.13, "O64–Hf173": 2.23, "O90–W261": 1.9, "O112–W261": 2.32, "O112–H262": 0.98, "Hf178–O242": 2.18, "O196–W261": 1.8, "O212–W261": 1.76, "O227–W261": 1.99, "O235–W261": 2.06}, "broken_bonds_angstrom": {"Ga2–O212": 2.44, "Ga8–O235": 2.52, "Ga21–O227": 3.97, "In23–O90": 3.4, "In23–O212": 3.22, "In26–O211": 2.76, "In28–O90": 3.51, "In34–O196": 2.71, "In39–O181": 2.77, "Zn42–O112": 2.88, "Zn42–O249": 4.0, "Zn43–O69": 3.34, "Zn51–O196": 2.7, "Zn56–O83": 2.68, "O89–Hf173": 3.15, "Hf172–O242": 3.45}}, {"eV_higher": 1.72, "net_spin_moment_mu_B": 0, "new_bonds_angstrom": {"Zn42–O69": 1.97, "Zn42–O101": 2.26, "Zn51–O95": 2.24, "O64–Hf173": 2.24, "O112–W261": 1.79, "Hf171–O255": 2.56, "Hf178–O242": 2.17, "O196–W261": 1.76, "O212–W261": 1.79, "O218–H262": 0.97, "O227–W261": 1.75}, "broken_bonds_angstrom": {"Ga8–O211": 2.95, "Ga20–O112": 2.66, "Ga21–O227": 2.9, "In23–O196": 2.87, "Zn42–O112": 3.91, "Zn42–O249": 2.98, "Zn43–O69": 3.0, "Zn51–O196": 2.88, "O89–Hf173": 2.97, "Hf172–O242": 3.36}}, {"eV_higher": 1.91, "net_spin_moment_mu_B": 0, "new_bonds_angstrom": {"Zn42–O69": 1.96, "Zn42–O101": 2.27, "O112–W261": 1.79, "O196–W261": 1.76, "O212–W261": 1.79, "O218–H262": 0.97, "O227–W261": 1.75}, "broken_bonds_angstrom": {"Ga2–O212": 2.32, "Ga8–O211": 2.87, "Ga20–O112": 2.55, "Ga21–O227": 2.95, "In23–O196": 2.92, "Zn42–O112": 3.88, "Zn42–O249": 2.99, "Zn43–O69": 3.04, "Zn51–O196": 2.9}}]}, "charge +3": {"r²SCAN": [{"eV_higher": 0.06, "net_spin_moment_mu_B": 1, "new_bonds_angstrom": {"Zn42–O69": 1.92, "Zn57–O117": 2.08, "O73–Hf164": 2.63, "O112–W261": 2.37, "O112–H262": 0.97, "O113–W261": 1.92, "Hf178–O242": 2.37, "Hf178–O252": 2.75, "O196–W261": 2.0, "O212–W261": 1.83, "O227–W261": 1.83, "O237–W261": 2.08}, "broken_bonds_angstrom": {"Ga2–O91": 2.67, "In23–O212": 2.7, "In39–O181": 2.7, "Zn42–O112": 3.58, "Zn42–O249": 3.23, "Zn43–O69": 3.15, "Zn57–O237": 2.9, "O113–Hf178": 3.18}}, {"eV_higher": 0.5, "net_spin_moment_mu_B": 1, "new_bonds_angstrom": {"Zn42–O69": 2.0, "Zn57–O117": 2.14, "O64–Hf173": 2.41, "O73–Hf164": 2.62, "O112–H262": 0.97, "O113–W261": 1.94, "O136–Hf147": 2.33, "O196–W261": 1.88, "O212–W261": 2.08, "O227–W261": 1.83, "O237–W261": 1.9}, "broken_bonds_angstrom": {"Ga2–O91": 3.31, "Ga2–O195": 2.86, "Ga8–O211": 2.62, "In23–O196": 2.75, "In39–O181": 2.73, "Zn42–O112": 3.73, "Zn43–O69": 3.17, "Zn57–O237": 2.86}}, {"eV_higher": 1.14, "net_spin_moment_mu_B": 1, "new_bonds_angstrom": {"Zn42–O69": 1.92, "O112–W261": 1.87, "O196–W261": 1.83, "O212–W261": 1.84, "O218–H262": 0.97, "O227–W261": 1.77}, "broken_bonds_angstrom": {"Ga21–O227": 2.57, "In39–O181": 2.73, "Zn42–O112": 3.57, "Zn42–O249": 3.34, "Zn43–O69": 3.23}}, {"eV_higher": 1.45, "net_spin_moment_mu_B": 1, "new_bonds_angstrom": {"Zn57–O190": 2.14, "O64–Hf173": 2.11, "O85–W261": 2.07, "O89–Hf174": 2.2, "O112–H262": 0.97, "O113–W261": 1.96, "O136–Hf147": 2.43, "O196–W261": 2.08, "O212–W261": 1.99, "O227–W261": 1.8, "O237–W261": 2.15}, "broken_bonds_angstrom": {"Ga2–O91": 3.06, "Ga21–O227": 2.56, "In23–O113": 2.59, "In34–O196": 2.53, "Zn57–O85": 2.7, "O64–Hf180": 3.02, "O89–Hf173": 2.86}}]}}, "charges_tried_and_not_held_with_the_passivant": {"r²SCAN": {"0": "an electron lay in the stack's own empty states, wholly or in part"}}, "run_times": ["r²SCAN relaxation in our DFT code, 85 runs (260 to 261 atoms): 157 to 2,007 s each on 16 vCPUs (AMD EPYC, Intel Xeon).", "search of the defect's forms with the learned potential PET-MAD, 6 runs (260 to 261 atoms): 286 to 1,073 s each on 16 vCPUs (AMD EPYC, Intel Xeon).", "r²SCAN single point with a search for lower states in our DFT code, 9 runs (260 to 261 atoms): 175 to 476 s each on 32 vCPUs (AMD EPYC, Intel Xeon).", "r²SCAN rough single points on the proposed forms in our DFT code, 16 runs (260 to 261 atoms): 47 to 364 s each on 16 vCPUs (AMD EPYC, Intel Xeon).", "relaxations with a learned potential, and not DFT, 14 runs (260 to 261 atoms): 7 to 22 s each on one shared H100.", "HSE06 relaxation in our DFT code, 4 runs (260 to 261 atoms): 327 to 2,322 s each on 32 vCPUs (AMD EPYC).", "HSE06 single point with a search for lower states in our DFT code (260 atoms): 1,134 s on 32 vCPUs (AMD EPYC).", "HSE06 relaxation in our DFT code, 8 runs (260 to 261 atoms): 25 to 84 s each on one H200.", "HSE06 single point with a search for lower states in our DFT code, 5 runs (260 to 261 atoms): 58 to 80 s each on one H200.", "r²SCAN single point with a search for lower states in our DFT code (261 atoms): 24 s on one H100.", "HSE06 single point with a search for lower states in our DFT code, 2 runs (261 atoms): 66 to 92 s each on one H100.", "HISS single point with a search for lower states in our DFT code, 3 runs (260 to 261 atoms): 80 to 98 s each on one H200.", "HISS single point with a search for lower states in our DFT code (260 atoms): 1,857 s on 32 vCPUs (Intel Xeon).", "TASK single point with a search for lower states in our DFT code, 3 runs (260 atoms): 218 to 353 s each on 32 vCPUs (AMD EPYC, Intel Xeon).", "HISS single point with a search for lower states in our DFT code (261 atoms): 126 s on one H100.", "TASK single point with a search for lower states in our DFT code, 2 runs (261 atoms): 19 to 25 s each on one H100.", "r²SCAN displacements of hydrogen in our DFT code (261 atoms): 1,366 s on 16 vCPUs (Intel Xeon).", "HSE06 relaxation in our DFT code (261 atoms): 22 s on one H100."]}